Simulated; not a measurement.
{"formula": "Li2MnVF6", "space_group": "R3", "property": "refractive index and optical absorption", "method": {"name": "r²SCAN+U by independent particles, moved to HSE06's gap, without excitons, local fields, phonons or spin–orbit coupling", "program": "dft", "known_error": "We have no test on magnets, and in our tests on 54 other crystals with direct gaps over 1.2 eV, it missed the refractive index measured below the gap by 3% on average."}, "notes": ["In a magnet one shift for all transitions is crude, and those within an ion's own shell, which colour many such crystals, are missing.", "The onsets share the error of HSE06's gap. In our tests on 44 magnetic insulators of 3d metals, HSE06 missed the measured gap, mostly an edge of absorption, by 0.7 eV on average, and was usually too wide.", "The remaining notes are on the crystal's structure and ground state.", "In our tests on five chlorides and bromides, the gap in r²SCAN with a U was up to 1.5 eV too narrow. We have tested no fluoride, whose gap may be several eV too narrow.", "r²SCAN+U can choose the wrong magnetic order, or give one to a crystal that really has none."], "structure": {"cell": {"a": 5.191, "c": 14.132}, "sites": [["Li", "3a", 0, 0, 0], ["Li", "3a", 0, 0, 0.4919], ["Mn", "3a", 0, 0, 0.2072], ["V", "3a", 0, 0, 0.7015], ["F", "9b", 0.011, 0.316, 0.1063], ["F", "9b", 0.0161, 0.6989, 0.6079]], "relaxed_in": "r²SCAN+U (U = 1.7 eV on Mn and 1 eV on V)", "starting_structure": "a calculated one from the Alexandria database"}, "values": {"refractive_index_at_long_wavelengths": 1.49, "electronic_permittivity": 2.22, "refractive_index_at_589_nm": 1.5, "birefringence_at_long_wavelengths": 0.001, "birefringence_at_589_nm": 0.002, "abbe_number": 65, "onset_of_direct_absorption_at_1_per_μm_eV": 4.53, "onset_above_band_gap_eV": 0.87, "onset_of_direct_absorption_at_10_per_μm_eV": 8.16, "direct_absorption_at_589_nm_per_μm": 0, "efficiency_of_an_ideal_solar_cell_0.5_μm_thick_by_direct_absorption_percent": 0.0}, "ground_state": {"method": "r²SCAN+U", "program": "dft", "energy_above_hull_meV_per_atom": 23, "magnetic_order": "ferrimagnetic"}, "notes_on_the_results": {"notes": ["Every transition is moved up by 0.96 eV, which makes the least direct gap 3.87 eV, as in HSE06. The band gap in HSE06 is 3.65 eV, and without a phonon or the flip of a spin nothing is absorbed between the two.", "The transition across r²SCAN+U's least direct gap, at Γ, is forbidden or nearly so: its Kane energy 2|p|²/m is under 0.01 eV. No transition at that point up to 3.0 eV higher has a mean Kane energy of 1 eV.", "Direct absorption that is under 1 per μm, but can still matter in a thick piece, begins at the least direct gap of 3.87 eV.", "The polarisations' onsets lie close together: their spread, from where one reaches 1 per μm to where all do, is 0.01 eV.", "Up to 11 eV, the mean ε₂, smoothed by 0.1 eV, has peaks of 0.30 at 4.7 eV, 0.22 at 5.8 eV and 0.53 at 8.6 eV."]}, "run_times": {"this_property": ["HSE06 single point (10 atoms, 4×4×4 k-mesh, spin-polarised): 15 s on 16 vCPUs (Intel Xeon).", "r²SCAN+U single point with independent-particle optics (10 atoms, 432 k-points, 76 bands, k·p interpolation between the k-points, spin-polarised): 28 s on 16 vCPUs (Intel Xeon).", "r²SCAN+U single point with independent-particle optics (10 atoms, 432 k-points, 1 k-point for the optics, 26 empty bands, spin-polarised): 14 s on 16 vCPUs (AMD EPYC).", "Together these used 15 vCPU-minutes."]}}